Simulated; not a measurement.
{"formula": "EuCu3Mn4O12", "space_group": "Im-3", "property": "electric field gradients and quadrupole couplings", "method": {"name": "r²SCAN+U (U = 3 eV on Cu and 1.7 eV on Mn)", "program": "dft", "known_error": "In our tests on 74 crystals, none a known magnet or with a U, 83 quadrupole couplings lay typically 10% from the measured ones, but small ones can be far off, and in four salts with nearly degenerate d orbitals Fe's Mössbauer splittings were mostly 1.6 to 3 times too large."}, "notes": ["The gradients are for atoms at rest. Vzz is the tensor's principal value of largest size. A coupling is the size of eQVzz/h, for the isotope's tabulated quadrupole moment Q (Stone, IAEA, INDC(NDS)-0833, 2021).", "Spin–orbit coupling is left out, which can move the gradients at and beside Eu. In our tests it moved some heavy elements' by next to nothing, and Bi's in Bi₂Se₃ by over half.", "The remaining notes are on the crystal's structure and ground state.", "r²SCAN puts Eu's filled 4f levels too high, which narrows the gap of a compound of divalent Eu or closes it, and its volume can be 5% too small. It also binds trivalent Eu too weakly, by about 0.6 eV for each Eu atom beyond its usual error, in our test against measurement.", "r²SCAN+U can choose the wrong magnetic order, or give one to a crystal that really has none."], "caution": "Some of these results are doubtful; see the notes after them.", "values": {"sites": {"Eu": {"Vzz_1e21_V_per_m2": null}, "Cu": {"Vzz_1e21_V_per_m2": -9.9, "asymmetry": 0.19, "Vzz_axis": "along ⟨100⟩", "isotope": "63Cu", "quadrupole_coupling_size_MHz": 52.6, "highest_NQR_line_MHz": 26.5}, "Mn": {"Vzz_1e21_V_per_m2": -1.11, "asymmetry": 0.24, "isotope": "55Mn", "quadrupole_coupling_size_MHz": 8.85, "highest_NQR_line_MHz": 2.63}, "O": {"Vzz_1e21_V_per_m2": -8.61, "asymmetry": 0.84, "isotope": "17O", "quadrupole_coupling_size_MHz": 5.33, "highest_NQR_line_MHz": 1.45}}}, "structure": {"cell": {"a": 7.273}, "sites": [["Eu", "2a", 0, 0, 0], ["Cu", "6b", 0, 0.5, 0.5], ["Mn", "8c", 0.25, 0.25, 0.25], ["O", "24g", 0, 0.1807, 0.3002]], "relaxed_in": "r²SCAN+U (U = 3 eV on Cu and 1.7 eV on Mn)", "starting_structure": "a calculated one from the Materials Project"}, "ground_state": {"method": "r²SCAN+U", "program": "dft", "energy_above_hull_meV_per_atom": 0, "magnetic_order": "ferrimagnetic", "kind_of_order_is_decided_in_this_method": false}, "notes_on_the_results": {"notes": ["In 10²¹ V/m², Vzz comes out as −5.49 (asymmetry 0.00) at Eu. That isn't given as a value, since the f shell isn't half full, and this calculation can't be relied on for which of its orbitals are filled.", "By Löwdin's projections, Cu's d orbitals hold 9.29 electrons, and dxy + dx²−y² − (dxz + dyz)/2 − dz² is −0.62, with z along the axis of Vzz. These counts move charge from anions to cations, so they compare only between sites with like neighbours, and to about 0.03 electron. A positive imbalance makes Vzz more positive, but uneven p orbitals, which aren't counted, often outweigh it.", "At Mn and O, a coarser mesh of k-points may change the gradient by up to a quarter, or by 0.04 × 10²¹ V/m² where it is small.", "The gradients are those of the magnetic state, whose order, uneven filling of the orbitals or slight distortion can give a site a gradient or an asymmetry that the structure's symmetry forbids. Where it makes a site's atoms differ, the largest is given. Vzz runs from −1.11 to −1.00 at Mn and from −8.61 to −8.16 at O. An NQR line leaves out the hyperfine field of that order, which would split it.", "Where the asymmetry is near 1, Vzz's sign and axis say little.", "The remaining notes are on the crystal's structure and ground state.", "Its Eu has a moment of about 6 μB, which marks it as trivalent, or nearly so. The real trivalent ion has no moment in its ground state, since its orbital moment, which is left out here, cancels its spin. r²SCAN+U also puts its one empty majority-spin 4f level at or just above the Fermi level, which closes any real gap or makes it far too narrow.", "The magnetic order is undecided, since the states that were compared may fill their orbitals differently.", "The electrons with a U may settle in several states, and this is the lowest that a search found in this cell.", "The crystal comes out as a metal with its U, which suits insulators: a U favours moments, and an order of charges or orbitals that would open a gap can be missed."]}, "run_times": {"this_property": ["r²SCAN+U single point with electric field gradients, 2 runs (20 atoms, spin-polarised): 91 s (8×8×8 k-mesh) and 3.0 min (10×10×10 k-mesh) on 16 vCPUs (AMD EPYC).", "r²SCAN+U single point (20 atoms, 8×8×8 k-mesh, spin-polarised): 93 s on 16 vCPUs (AMD EPYC).", "Together these used 97 vCPU-minutes."]}}